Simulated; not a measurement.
{"formula": "Ag(HF2)2", "space_group": "Fddd", "property": "magnetic ground state among collinear orders", "method": {"name": "r²SCAN+rVV10", "program": "dft", "known_error": "On insulators without a U in our tests, it told rightly whether a magnet has a net moment or is an antiferromagnet in 124 of 135, missed measured ordered moments by 0.4 μB on average, and gave an order to 9 of 22 that really have none. Its competing phases and elements may have used any of our builds. Put on one zero, their energies agreed within 0.13 meV per atom in nine of ten, but about one magnetic run in fifty ended in another state."}, "notes": ["The moments are spins alone, and a site's is that within a sphere whose radius is about 0.4 of its atom's shortest bond.", "Without a U, the gap in r²SCAN+rVV10 of a compound with moments on an open d shell can be several times too narrow."], "caution": "Some of these results are doubtful; see the notes after them.", "structure": {"origin_choice": 2, "cell": {"a": 5.217, "b": 10.018, "c": 11.518}, "sites": [["Ag", "8a", 0.125, 0.125, 0.125], ["H", "16g", 0.125, 0.125, 0.5026], ["F", "32h", 0.0904, 0.3595, 1.0041]], "relaxed_in": "r²SCAN+rVV10", "starting_structure": "a calculated one, made by putting other elements into a structure from the Materials Project or the Crystallography Open Database and relaxing it with the learned potential PET-OMat"}, "values": {"magnetic_order": "antiferromagnetic", "kind_of_order_is_decided_in_this_method": true, "net_moment_μB_per_formula_unit": 0.0, "site_moments_μB": {"Ag": [0.58, -0.58], "F": [0.05, -0.05]}, "list_of_orders": [{"order": "the ground state's order (spins opposed in 1/4 of the Ag–Ag pairs at 4.04 Å, half at 5.65 Å and half at 6.32 Å)", "energy_meV_per_magnetic_atom": -26}, {"order": "spins opposed in 3/4 of the Ag–Ag pairs at 4.04 Å, half at 5.65 Å and half at 6.32 Å", "energy_meV_per_magnetic_atom": -24}, {"order": "parallel spins", "energy_meV_per_magnetic_atom": 0}, {"order": "spins opposed in half of the Ag–Ag pairs at 4.04 Å, all at 5.65 Å and none at 6.32 Å", "energy_meV_per_magnetic_atom": 1.9}, {"order": "spins opposed in all of the Ag–Ag pairs at 4.04 Å, none at 5.65 Å and none at 6.32 Å", "energy_meV_per_magnetic_atom": 3.8}]}, "ground_state": {"method": "r²SCAN+rVV10", "program": "dft", "energy_above_hull_meV_per_atom": 51}, "notes_on_the_results": {"notes": ["By their coarse meshes of k-points, the list's energies can be several meV off.", "Spins are opposed in 1/4 of the Ag–Ag pairs at 4.03 Å and in all at 5.22 Å. The spins form (111) layers 1.1 to 3.2 Å apart, two up and two down.", "This is the lowest state found from 13 collinear starts. The list's distances and energies, per Ag, are from rougher runs with fewer k-points, on the structure relaxed from parallel spins. With the two compared states relaxed and with the full k-points, this state lies 27 meV per Ag below parallel spins. The list leaves out further states, from +2.1 up.", "By our own fit to the orders' energies, the couplings compete. So a non-collinear order, which this search leaves out, may be lower.", "In its magnetic order, a distortion strains the crystal by up to 1.7% and shifts atoms by up to 0.06 Å, which is averaged out in the structure that is given. Before that averaging, Ag has 8 F (4 at 2.08 to 2.14 and 4 at 2.69 to 2.79 Å)."]}}